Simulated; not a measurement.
{"material": "amorphous SiO₂/largely crystalline HfO₂ with an oxide layer of 75% Ca and 25% W", "family": "dipole layers between amorphous silica and largely crystalline hafnia", "design": {"dopant": "W", "codopant": "Ca", "share": 75}, "added_cations_1e14_per_cm2": {"Ca": 5.44, "W": 1.81}, "method": "Learned potentials made this structure. NEP89 quenched the two films, and PET-MAD relaxed them, and then, with every mass set to 25 u, melted the middle of the stack at 5000 K, held it at 3200 K for 4.5 ps, cooled it to 1400 K in 9 ps and then to 100 K, and relaxed it. r²SCAN at 500 eV (PAW, Γ point, dipole correction) then relaxed it for up to 12 steps, towards 0.12 eV/Å. Atoms tagged 0 stayed where the potentials put them, and those tagged 2 moved as one body. The undoped stacks' and crystalline oxides' values were calculated beforehand in the DFT code, with the same PAW files. A threshold shift is the vacuum step of a blank, which is the same stack with a layer of HfO₂, less this stack's.", "check_against_measurements": "This method missed its check: for six elements, differences between mean shifts were 0.32 V off, where 0.25 was allowed and predicting no change gives 0.44. That supports a large change's direction, and not its size. The other quantities are unchecked. No measured shift was compared for Ca. No measured shift was compared for W.", "limits": "There is no silicon channel, gate metal or fixed charge, and the layer was put at the interface by hand. The potentials have no explicit long-range electrostatics. PET-MAD's energies favour large dipoles more than r²SCAN's do, so it probably exaggerates differences between layers. The slab's free faces can set its gap. The melt's height is fixed by an assumed volume for each oxide, which the added thickness mostly repeats.", "note": "This is one small glass. Its step scatters from glass to glass by 0.6 to 1.2 V, depending on the layer, so only the mean of many is a prediction. A state's shares are as the DFT code divides it among the atoms, and another division would give other shares.", "zero_of_the_shifts": "The blank only adds HfO₂ to HfO₂, which should shift nothing, yet its vacuum step lies 0.26 ± 0.05 V from that of the stack with no layer, for an unknown cause. So the zero of these shifts is unsure by about that much, and those from the blank were mostly more negative than the measured ones.", "threshold_shift_of_all_cells_V": {"mean": -0.67, "standard_error": 0.084, "cells": 128, "mean_from_the_stack_with_no_layer": -0.406}, "r2SCAN": {"vacuum_step_hafnia_less_silica_eV": -0.806, "slab_gap_eV": 2.777, "highest_filled_state_shares": {"O": 0.93, "Si": 0.07, "Hf": 0.0, "Ca": 0.0, "W": 0.0}, "lowest_empty_state_shares": {"O": 0.39, "Si": 0.0, "Hf": 0.04, "Ca": 0.01, "W": 0.55}, "threshold_shift_V": -0.533, "largest_force_left_eV_per_angstrom": 0.455, "dopants": {"Ca": {"effective_coordination_number": 5.05, "oxygen_bond_angstrom": 2.327, "share_of_its_oxygens_on_Si": 0.39, "share_of_its_oxygens_on_Hf": 0.64}, "W": {"effective_coordination_number": 4.76, "oxygen_bond_angstrom": 1.874, "share_of_its_oxygens_on_Si": 0.17, "share_of_its_oxygens_on_Hf": 0.67}}, "Si_O_Si_bridges": 41, "oxygens_on_one_Si": 13, "O_O_bonds": 0}, "structure_from_the_learned_potentials": {"cell_angstrom": [10.5, 10.5, 30.0], "elements": "O Si O O O O Si O O O Si O O O Si O O Si O Si O Si O O O Si O Si Si O Si Si O O O O Si O O O O O Si O O O O O Si Si Si Si O O O O O O O O Si O O Si Si Si O O Si O Si O Hf O O O Hf Hf Hf O O O Hf Hf O O O Hf Hf O O Hf O O O O Hf O O Hf Hf Hf O O O O O O Hf O Hf O O O O O Hf O Hf Hf O Hf O Hf O O O O O O Hf O Hf O O O O O Hf Hf O O O O O Ca W O Ca O O O Ca O Ca Ca Ca O O O O O O W", "tags": "10101111011001011011101010001011110111000010000100101010010000010110110022222221112212211212111112211222112221112121212121212121221122121211121111111111111111111111", "positions_angstrom": [[5.686, 2.327, 13.656], [9.276, 6.598, 9.201], [10.348, 0.985, 9.864], [2.996, 5.014, 5.484], [7.009, 2.583, 11.369], [8.423, 8.628, 12.354], [8.972, 4.902, 13.95], [8.278, 0.399, 13.691], [1.563, 6.036, 7.215], [8.765, 6.396, 10.731], [0.716, 2.229, 10.02], [9.256, 2.443, 7.768], [2.486, 1.594, 9.208], [6.183, 9.489, 13.75], [8.118, 1.306, 7.657], [6.805, 10.469, 11.393], [4.006, 6.284, 12.529], [5.619, 5.34, 8.755], [2.804, 0.356, 11.665], [3.434, 0.578, 10.256], [8.036, 3.574, 13.686], [3.418, 9.474, 7.738], [0.628, 2.508, 14.184], [8.483, 7.932, 8.682], [2.271, 2.506, 16.247], [4.455, 5.193, 6.187], [5.246, 6.572, 5.824], [1.819, 4.564, 6.551], [5.378, 2.222, 15.306], [4.248, 5.209, 7.844], [0.852, 1.917, 15.707], [0.94, 3.506, 12.951], [1.798, 6.9, 13.766], [10.321, 4.671, 13.075], [0.328, 7.123, 9.147], [6.406, 7.097, 11.739], [7.457, 9.903, 12.77], [2.381, 4.267, 13.08], [0.644, 3.569, 9.055], [4.739, 2.2, 7.901], [10.146, 8.079, 6.773], [4.772, 8.794, 7.162], [8.014, 7.095, 11.99], [6.522, 4.073, 8.236], [7.016, 1.912, 6.623], [3.622, 9.763, 9.34], [6.17, 6.789, 8.282], [4.909, 1.312, 10.439], [5.922, 2.996, 7.145], [5.887, 7.631, 6.909], [6.552, 1.292, 10.479], [8.675, 8.676, 7.257], [1.038, 0.328, 15.568], [8.685, 10.321, 7.306], [1.01, 2.808, 11.508], [0.257, 4.085, 6.448], [2.465, 3.141, 7.072], [8.321, 6.257, 13.33], [2.119, 8.528, 7.591], [7.323, 1.287, 9.072], [10.026, 3.853, 7.901], [3.101, 0.407, 7.005], [5.366, 3.873, 5.885], [5.376, 5.857, 11.79], [0.922, 7.451, 7.654], [6.727, 3.254, 12.807], [5.976, 4.661, 12.655], [9.201, 5.213, 8.302], [2.914, 5.702, 13.567], [5.187, 5.305, 10.289], [3.167, 1.871, 7.753], [7.318, 8.254, 6.419], [9.851, 2.336, 22.987], [8.496, 9.34, 24.447], [3.246, 5.836, 24.457], [8.496, 5.836, 24.449], [9.864, 5.835, 22.98], [7.195, 4.084, 24.086], [9.864, 9.338, 22.978], [4.165, 5.741, 17.818], [1.77, 5.674, 20.52], [7.178, 9.256, 20.266], [1.949, 7.586, 24.087], [7.201, 7.587, 24.078], [1.724, 9.462, 20.668], [8.438, 0.6, 22.497], [6.046, 2.338, 24.515], [0.276, 2.272, 18.982], [8.3, 7.566, 20.421], [3.188, 4.079, 22.506], [7.088, 5.941, 20.338], [1.942, 0.588, 24.094], [9.575, 2.377, 20.742], [10.252, 2.35, 16.83], [9.386, 7.532, 18.739], [2.814, 8.341, 16.222], [5.58, 9.62, 19.038], [0.794, 2.336, 24.516], [5.717, 4.084, 22.702], [3.07, 4.195, 16.941], [2.897, 3.997, 20.335], [4.612, 5.837, 22.984], [0.468, 4.084, 22.704], [6.056, 5.842, 24.507], [6.792, 1.768, 16.017], [1.724, 2.28, 20.499], [3.2, 7.589, 22.503], [5.716, 0.59, 22.702], [4.6, 2.338, 22.993], [5.236, 7.613, 19.277], [2.886, 0.563, 20.384], [1.536, 0.497, 18.622], [6.057, 9.335, 24.508], [9.599, 9.288, 20.86], [5.727, 7.588, 22.69], [9.55, 0.54, 18.923], [7.195, 0.589, 24.086], [7.056, 2.4, 20.715], [4.611, 9.338, 22.986], [6.721, 10.206, 15.644], [3.238, 2.339, 24.475], [0.454, 5.836, 19.082], [8.439, 4.077, 22.498], [5.528, 2.322, 19.309], [0.805, 5.84, 24.511], [6.569, 4.015, 18.783], [3.245, 9.34, 24.458], [4.31, 2.304, 20.902], [0.468, 0.591, 22.703], [3.187, 0.6, 22.508], [8.153, 4.118, 20.372], [9.419, 4.114, 18.781], [1.943, 4.084, 24.093], [8.488, 2.338, 24.466], [4.495, 5.392, 20.527], [0.479, 7.587, 22.694], [4.216, 0.662, 18.764], [8.451, 7.589, 22.493], [8.201, 0.636, 20.375], [0.381, 9.346, 19.245], [9.617, 5.836, 20.802], [0.804, 9.334, 24.51], [3.908, 3.36, 18.613], [6.794, 0.789, 18.837], [9.054, 5.114, 15.528], [3.014, 0.14, 16.783], [1.762, 7.068, 15.684], [5.606, 9.395, 17.046], [8.248, 3.467, 16.817], [6.844, 6.297, 17.602], [4.788, 3.52, 15.986], [8.338, 9.267, 15.968], [8.624, 7.175, 16.547], [1.377, 7.654, 18.738], [3.066, 7.556, 20.294], [9.995, 9.721, 14.479], [4.436, 0.318, 13.064], [3.217, 5.594, 15.177], [4.394, 9.588, 20.786], [4.532, 0.837, 15.263], [0.154, 7.802, 15.588], [1.52, 4.018, 18.62], [1.398, 5.735, 16.901], [5.635, 5.889, 18.836]]}, "structure_after_r2SCAN": {"cell_angstrom": [10.5, 10.5, 30.0], "elements": "O Si O O O O Si O O O Si O O O Si O O Si O Si O Si O O O Si O Si Si O Si Si O O O O Si O O O O O Si O O O O O Si Si Si Si O O O O O O O O Si O O Si Si Si O O Si O Si O Hf O O O Hf Hf Hf O O O Hf Hf O O O Hf Hf O O Hf O O O O Hf O O Hf Hf Hf O O O O O O Hf O Hf O O O O O Hf O Hf Hf O Hf O Hf O O O O O O Hf O Hf O O O O O Hf Hf O O O O O Ca W O Ca O O O Ca O Ca Ca Ca O O O O O O W", "tags": "10101111011001011011101010001011110111000010000100101010010000010110110022222221112212211212111112211222112221112121212121212121221122121211121111111111111111111111", "positions_angstrom": [[6.123, 2.113, 13.533], [9.276, 6.598, 9.201], [10.424, 1.061, 10.024], [2.996, 5.014, 5.484], [7.07, 2.734, 11.202], [8.666, 8.578, 12.006], [9.304, 4.865, 13.735], [8.866, 0.221, 13.526], [1.563, 6.036, 7.215], [8.767, 6.255, 10.683], [0.875, 2.25, 10.016], [9.256, 2.443, 7.768], [2.486, 1.594, 9.208], [6.69, 9.371, 13.646], [8.118, 1.306, 7.657], [6.991, 10.593, 11.444], [4.108, 6.388, 12.568], [5.619, 5.34, 8.755], [3.003, 0.274, 11.739], [3.503, 0.561, 10.295], [8.239, 3.651, 13.47], [3.418, 9.474, 7.738], [0.936, 2.455, 14.003], [8.483, 7.932, 8.682], [2.85, 2.252, 15.847], [4.455, 5.193, 6.187], [5.246, 6.572, 5.824], [1.819, 4.564, 6.551], [5.99, 1.969, 15.192], [4.248, 5.209, 7.844], [1.411, 1.661, 15.35], [1.271, 3.51, 12.826], [2.046, 6.887, 14.193], [10.56, 4.583, 12.765], [0.328, 7.123, 9.147], [6.539, 7.029, 11.832], [7.88, 9.885, 12.622], [2.612, 4.353, 13.172], [0.644, 3.569, 9.055], [4.739, 2.2, 7.901], [10.146, 8.079, 6.773], [4.772, 8.794, 7.162], [8.152, 7.054, 11.947], [6.522, 4.073, 8.236], [7.016, 1.912, 6.623], [3.622, 9.763, 9.34], [6.17, 6.789, 8.282], [4.988, 1.279, 10.435], [5.922, 2.996, 7.145], [5.887, 7.631, 6.909], [6.623, 1.35, 10.487], [8.675, 8.676, 7.257], [1.709, 0.114, 15.033], [8.685, 10.321, 7.306], [1.507, 2.849, 11.382], [0.257, 4.085, 6.448], [2.465, 3.141, 7.072], [8.651, 6.3, 13.286], [2.119, 8.528, 7.591], [7.323, 1.287, 9.072], [10.026, 3.853, 7.901], [3.101, 0.407, 7.005], [5.366, 3.873, 5.885], [5.44, 5.848, 11.835], [0.922, 7.451, 7.654], [6.88, 3.288, 12.702], [5.95, 4.594, 12.695], [9.201, 5.213, 8.302], [3.152, 5.761, 13.735], [5.241, 5.341, 10.308], [3.167, 1.871, 7.753], [7.318, 8.254, 6.419], [10.607, 1.712, 22.678], [9.252, 8.716, 24.138], [4.001, 5.212, 24.148], [9.251, 5.212, 24.14], [10.619, 5.211, 22.671], [7.95, 3.46, 23.777], [10.619, 8.713, 22.669], [4.651, 5.371, 17.793], [2.481, 5.1, 20.191], [7.903, 8.696, 19.978], [2.705, 6.962, 23.778], [7.956, 6.963, 23.769], [2.444, 8.807, 20.218], [9.193, -0.024, 22.188], [6.802, 1.714, 24.206], [0.976, 1.678, 18.696], [8.98, 6.986, 20.157], [3.943, 3.455, 22.197], [7.807, 5.346, 20.029], [2.697, -0.036, 23.785], [10.294, 1.768, 20.428], [10.882, 1.878, 16.597], [10.091, 6.941, 18.484], [3.656, 8.082, 16.408], [6.302, 9.037, 18.725], [1.549, 1.712, 24.208], [6.472, 3.46, 22.393], [3.656, 3.855, 16.713], [3.611, 3.4, 20.06], [5.367, 5.213, 22.676], [1.223, 3.46, 22.395], [6.811, 5.218, 24.198], [7.42, 1.56, 15.88], [2.459, 1.67, 20.218], [3.956, 6.964, 22.194], [6.471, -0.034, 22.393], [5.355, 1.714, 22.685], [6.144, 7.01, 19.04], [3.594, -0.061, 20.082], [2.192, -0.034, 18.311], [6.812, 8.711, 24.199], [10.347, 8.675, 20.536], [6.482, 6.964, 22.382], [10.229, -0.078, 18.597], [7.95, -0.035, 23.777], [7.767, 1.784, 20.411], [5.366, 8.714, 22.677], [7.409, 9.952, 15.483], [3.993, 1.715, 24.166], [1.097, 5.177, 18.806], [9.194, 3.453, 22.189], [6.231, 1.734, 18.995], [1.56, 5.216, 24.202], [7.28, 3.445, 18.562], [4.001, 8.715, 24.15], [5.042, 1.692, 20.589], [1.223, -0.033, 22.394], [3.942, -0.024, 22.199], [8.846, 3.528, 20.107], [10.114, 3.584, 18.525], [2.698, 3.46, 23.784], [9.244, 1.714, 24.157], [5.225, 4.812, 20.324], [1.234, 6.963, 22.385], [4.904, 0.074, 18.446], [9.207, 6.965, 22.184], [8.908, 0.047, 20.074], [1.031, 8.757, 18.856], [10.31, 5.237, 20.532], [1.559, 8.71, 24.201], [4.645, 2.868, 18.316], [7.498, 0.201, 18.518], [9.597, 4.953, 15.29], [3.534, -0.119, 16.498], [2.342, 6.934, 16.18], [6.53, 8.762, 16.772], [8.928, 3.213, 16.553], [7.404, 5.574, 17.217], [5.387, 3.305, 15.778], [9.001, 8.918, 15.529], [9.081, 6.91, 16.354], [2.131, 7.042, 18.267], [3.833, 6.929, 19.954], [10.656, 9.351, 14.133], [4.819, 0.1, 13.002], [3.763, 5.531, 15.227], [5.102, 8.964, 20.463], [5.21, 0.547, 15.219], [0.857, 7.915, 16.154], [2.214, 3.395, 18.376], [1.839, 5.156, 16.733], [6.296, 5.263, 18.576]]}, "run_times": ["melt and quench of 2 cells with the learned potential PET-MAD, 64 runs (164 atoms): 2,000 to 4,723 s each on 4 vCPUs (AMD EPYC, Intel Xeon).", "r²SCAN relaxation, 128 runs (164 atoms): 108 to 701 s each on 16 vCPUs (AMD EPYC, Intel Xeon).", "HSE06 single point, 4 runs (164 atoms): 412 to 460 s each on 16 vCPUs (AMD EPYC)."]}